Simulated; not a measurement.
{"series": "the Ge vacancy in a stack of Si₀.₇₅Ge₀.₂₅ on Si(001), by its depth at interface 1, the (001) interface of Si₀.₇₅Ge₀.₂₅ under Si", "what_changes": "its depth, and with it the local bonds and strain, and the potential of any built-in field, which in a glass is an accident of this small cell", "about": "These values are gathered from the members' own records, and the series may have further members that aren't given here. A pair of members is compared in the methods that have both. The methods disagree on it if two put it in opposite orders, each by more than any stated margin, and it's otherwise too close to tell if one is within that margin. Signs are counted likewise. A percentage is null where the mean size is within the margin. Agreement between methods doesn't show that they're right.", "quantities": [{"quantity": "the level +2/+1, in eV over the valence edge of Si₀.₇₅Ge₀.₂₅", "methods_and_checks": ["Plane-wave PAW DFT, with waves that fade out about a cutoff of 510 eV and end at 561, the one k-point (¼, ¼, ¼) and 0.01 eV of Gaussian smearing. The meta-GGA r²SCAN and the screened hybrid HSE06 each relaxed all the atoms, at a fixed lattice. Each cell is a periodic stack of 200 to 350 atoms or so, and a charge's images are corrected for in a model of layered dielectrics. Each charge has the lowest form that a search found near that site with the charge kept at the defect. Where a level lies outside the stack's gap, one of its charges is only metastable, and may lie several eV over a form that gives its carrier to the bands. A layer's band edges are calculated apart, in the same functional on a k-mesh, and lined up by the potential at its inner atoms. They are the bulk material's, and lack a thin layer's confinement, though a monolayer's are those of the lone sheet. A crystal's have r²SCAN's shift from spin–orbit coupling, which nothing else has, and a glass's lie in the tails of its bands. Against 10 measured levels of dangling bonds at Si and SiC under SiO₂, HSE06 was 0.58 eV off on average (28% of the gap). That failed our check, as it did no better between like cases than predicting no change. On Si its +1/0 levels were on average 0.31 eV too low (28%), and its 0/−1 levels 0.13 eV too high (12%). On SiC those of a C adatom over a second-layer C, which may not be the measured centre, were 2.01 eV too high (62%). Against 46 measured levels of main-group defects in bulk crystals, placed in the middle of such stacks' channels, HSE06 gave a value for 43, and was 0.13 eV off on average (7% of the gap). That missed our marks, but beat predicting no change between like cases. Against 24 measured levels of transition metals placed likewise, HSE06 was 0.18 eV off on average (13% of the gap). That passed our check. Against 7 measured valence offsets of heterojunctions, HSE06 was 0.12 eV off on average (23% of their size). That missed our marks, but beat predicting no change between like cases. HSE06's isotropic hyperfine couplings were a median of 22% from 9 measured ones. That missed our marks, but beat predicting no change between like cases."], "members": [{"member": "7.6 Å into the Si₀.₇₅Ge₀.₂₅ from interface 1, the (001) interface of Si₀.₇₅Ge₀.₂₅ under Si (at Ge70, which was bonded to two Ge and two Si)", "note": "In r²SCAN charge −2 lies 0.12 eV lower, by its relaxation alone, once the defect has moved to a site nearby, which isn't counted here.", "HSE06": -0.18, "HISS": -0.08, "TASK": -0.32, "r²SCAN": -0.27}, {"member": "4.9 Å into the Si₀.₇₅Ge₀.₂₅ from interface 1, the (001) interface of Si₀.₇₅Ge₀.₂₅ under Si (at Ge89, which was bonded to three Si and one Ge)", "HSE06": -0.22, "HISS": -0.14, "TASK": -0.32, "r²SCAN": -0.28}, {"member": "3.4 Å into the Si₀.₇₅Ge₀.₂₅ from interface 1, the (001) interface of Si₀.₇₅Ge₀.₂₅ under Si (at Ge99, which was bonded to two Ge and two Si)", "HSE06": -0.14, "HISS": -0.03, "TASK": -0.29, "r²SCAN": -0.24}, {"member": "2.1 Å into the Si₀.₇₅Ge₀.₂₅ from interface 1, the (001) interface of Si₀.₇₅Ge₀.₂₅ under Si (at Ge106, which was bonded to four Si)", "note": "In r²SCAN charge +2 lies 0.39 eV lower, by its relaxation alone, once the defect has moved to a site nearby, which isn't counted here. In r²SCAN charge +1 lies 0.35 eV lower, by its relaxation alone, once the defect has moved to a site nearby, which isn't counted here. In r²SCAN charge 0 lies 0.30 eV lower, by its relaxation alone, once the defect has moved to a site nearby, which isn't counted here. In r²SCAN charge −1 lies 0.27 eV lower, by its relaxation alone, once the defect has moved to a site nearby, which isn't counted here.", "HSE06": -0.19, "HISS": -0.11, "TASK": -0.33, "r²SCAN": -0.27}, {"member": "0.7 Å into the Si₀.₇₅Ge₀.₂₅ from interface 1, the (001) interface of Si₀.₇₅Ge₀.₂₅ under Si (at Ge111, which was bonded to four Si)", "note": "In HSE06's charge −1 every held start rebonded, so that the defect left the site at which it was made, or spread into the glass. A level to a charge that stayed includes that rearrangement, which needn't be undone when the carrier returns. In r²SCAN charge +2 lies 0.46 eV lower, by its relaxation alone, once the defect has moved to a site nearby, which isn't counted here. In r²SCAN charge +1 lies 0.41 eV lower, by its relaxation alone, once the defect has moved to a site nearby, which isn't counted here. In r²SCAN charge 0 lies 0.37 eV lower, by its relaxation alone, once the defect has moved to a site nearby, which isn't counted here.", "HSE06": -0.18, "HISS": -0.08, "TASK": -0.31, "r²SCAN": -0.25}], "agreement": {"margin": 0.05, "HISS against HSE06": {"on_each_member's_sign": {"agree": 4, "disagree": 0, "too_close_to_tell": 1}, "on_each_pair's_order": {"agree": 1, "disagree": 0, "too_close_to_tell": 9}, "mean_difference": 0.094, "mean_absolute_difference_as_percent_of_the_mean_size": 51.6, "mean_absolute_difference_in_changes_between_members_as_percent_of_their_mean_size": null}, "TASK against HSE06": {"on_each_member's_sign": {"agree": 5, "disagree": 0}, "on_each_pair's_order": {"agree": 0, "disagree": 0, "too_close_to_tell": 10}, "mean_difference": -0.132, "mean_absolute_difference_as_percent_of_the_mean_size": 72.5, "mean_absolute_difference_in_changes_between_members_as_percent_of_their_mean_size": null}, "r²SCAN against HSE06": {"on_each_member's_sign": {"agree": 5, "disagree": 0}, "on_each_pair's_order": {"agree": 0, "disagree": 0, "too_close_to_tell": 10}, "mean_difference": -0.08, "mean_absolute_difference_as_percent_of_the_mean_size": 44.0, "mean_absolute_difference_in_changes_between_members_as_percent_of_their_mean_size": null}}}, {"quantity": "the level +1/0, in eV over the valence edge of Si₀.₇₅Ge₀.₂₅", "methods_and_checks": ["Plane-wave PAW DFT, with waves that fade out about a cutoff of 510 eV and end at 561, the one k-point (¼, ¼, ¼) and 0.01 eV of Gaussian smearing. The meta-GGA r²SCAN and the screened hybrid HSE06 each relaxed all the atoms, at a fixed lattice. Each cell is a periodic stack of 200 to 350 atoms or so, and a charge's images are corrected for in a model of layered dielectrics. Each charge has the lowest form that a search found near that site with the charge kept at the defect. Where a level lies outside the stack's gap, one of its charges is only metastable, and may lie several eV over a form that gives its carrier to the bands. A layer's band edges are calculated apart, in the same functional on a k-mesh, and lined up by the potential at its inner atoms. They are the bulk material's, and lack a thin layer's confinement, though a monolayer's are those of the lone sheet. A crystal's have r²SCAN's shift from spin–orbit coupling, which nothing else has, and a glass's lie in the tails of its bands. Against 10 measured levels of dangling bonds at Si and SiC under SiO₂, HSE06 was 0.58 eV off on average (28% of the gap). That failed our check, as it did no better between like cases than predicting no change. On Si its +1/0 levels were on average 0.31 eV too low (28%), and its 0/−1 levels 0.13 eV too high (12%). On SiC those of a C adatom over a second-layer C, which may not be the measured centre, were 2.01 eV too high (62%). Against 46 measured levels of main-group defects in bulk crystals, placed in the middle of such stacks' channels, HSE06 gave a value for 43, and was 0.13 eV off on average (7% of the gap). That missed our marks, but beat predicting no change between like cases. Against 24 measured levels of transition metals placed likewise, HSE06 was 0.18 eV off on average (13% of the gap). That passed our check. Against 7 measured valence offsets of heterojunctions, HSE06 was 0.12 eV off on average (23% of their size). That missed our marks, but beat predicting no change between like cases. HSE06's isotropic hyperfine couplings were a median of 22% from 9 measured ones. That missed our marks, but beat predicting no change between like cases."], "members": [{"member": "7.6 Å into the Si₀.₇₅Ge₀.₂₅ from interface 1, the (001) interface of Si₀.₇₅Ge₀.₂₅ under Si (at Ge70, which was bonded to two Ge and two Si)", "note": "In r²SCAN charge −2 lies 0.12 eV lower, by its relaxation alone, once the defect has moved to a site nearby, which isn't counted here.", "HSE06": -0.11, "HISS": 0.11, "TASK": -0.21, "r²SCAN": -0.17}, {"member": "4.9 Å into the Si₀.₇₅Ge₀.₂₅ from interface 1, the (001) interface of Si₀.₇₅Ge₀.₂₅ under Si (at Ge89, which was bonded to three Si and one Ge)", "HSE06": -0.16, "HISS": 0.1, "TASK": -0.31, "r²SCAN": -0.22}, {"member": "3.4 Å into the Si₀.₇₅Ge₀.₂₅ from interface 1, the (001) interface of Si₀.₇₅Ge₀.₂₅ under Si (at Ge99, which was bonded to two Ge and two Si)", "HSE06": -0.13, "HISS": 0.11, "TASK": -0.24, "r²SCAN": -0.2}, {"member": "2.1 Å into the Si₀.₇₅Ge₀.₂₅ from interface 1, the (001) interface of Si₀.₇₅Ge₀.₂₅ under Si (at Ge106, which was bonded to four Si)", "note": "In r²SCAN charge +2 lies 0.39 eV lower, by its relaxation alone, once the defect has moved to a site nearby, which isn't counted here. In r²SCAN charge +1 lies 0.35 eV lower, by its relaxation alone, once the defect has moved to a site nearby, which isn't counted here. In r²SCAN charge 0 lies 0.30 eV lower, by its relaxation alone, once the defect has moved to a site nearby, which isn't counted here. In r²SCAN charge −1 lies 0.27 eV lower, by its relaxation alone, once the defect has moved to a site nearby, which isn't counted here.", "HSE06": -0.15, "HISS": 0.12, "TASK": -0.29, "r²SCAN": -0.21}, {"member": "0.7 Å into the Si₀.₇₅Ge₀.₂₅ from interface 1, the (001) interface of Si₀.₇₅Ge₀.₂₅ under Si (at Ge111, which was bonded to four Si)", "note": "In HSE06's charge −1 every held start rebonded, so that the defect left the site at which it was made, or spread into the glass. A level to a charge that stayed includes that rearrangement, which needn't be undone when the carrier returns. In r²SCAN charge +2 lies 0.46 eV lower, by its relaxation alone, once the defect has moved to a site nearby, which isn't counted here. In r²SCAN charge +1 lies 0.41 eV lower, by its relaxation alone, once the defect has moved to a site nearby, which isn't counted here. In r²SCAN charge 0 lies 0.37 eV lower, by its relaxation alone, once the defect has moved to a site nearby, which isn't counted here.", "HSE06": -0.18, "HISS": 0.05, "TASK": -0.3, "r²SCAN": -0.22}], "agreement": {"margin": 0.05, "HISS against HSE06": {"on_each_member's_sign": {"agree": 0, "disagree": 4, "too_close_to_tell": 1}, "on_each_pair's_order": {"agree": 1, "disagree": 0, "too_close_to_tell": 9}, "mean_difference": 0.244, "mean_absolute_difference_as_percent_of_the_mean_size": 167.1, "mean_absolute_difference_in_changes_between_members_as_percent_of_their_mean_size": null}, "TASK against HSE06": {"on_each_member's_sign": {"agree": 5, "disagree": 0}, "on_each_pair's_order": {"agree": 1, "disagree": 0, "too_close_to_tell": 9}, "mean_difference": -0.124, "mean_absolute_difference_as_percent_of_the_mean_size": 84.9, "mean_absolute_difference_in_changes_between_members_as_percent_of_their_mean_size": null}, "r²SCAN against HSE06": {"on_each_member's_sign": {"agree": 5, "disagree": 0}, "on_each_pair's_order": {"agree": 0, "disagree": 0, "too_close_to_tell": 10}, "mean_difference": -0.058, "mean_absolute_difference_as_percent_of_the_mean_size": 39.7, "mean_absolute_difference_in_changes_between_members_as_percent_of_their_mean_size": null}}}, {"quantity": "the level 0/−1, in eV over the valence edge of Si₀.₇₅Ge₀.₂₅", "methods_and_checks": ["Plane-wave PAW DFT, with waves that fade out about a cutoff of 510 eV and end at 561, the one k-point (¼, ¼, ¼) and 0.01 eV of Gaussian smearing. The meta-GGA r²SCAN and the screened hybrid HSE06 each relaxed all the atoms, at a fixed lattice. Each cell is a periodic stack of 200 to 350 atoms or so, and a charge's images are corrected for in a model of layered dielectrics. Each charge has the lowest form that a search found near that site with the charge kept at the defect. Where a level lies outside the stack's gap, one of its charges is only metastable, and may lie several eV over a form that gives its carrier to the bands. A layer's band edges are calculated apart, in the same functional on a k-mesh, and lined up by the potential at its inner atoms. They are the bulk material's, and lack a thin layer's confinement, though a monolayer's are those of the lone sheet. A crystal's have r²SCAN's shift from spin–orbit coupling, which nothing else has, and a glass's lie in the tails of its bands. Against 10 measured levels of dangling bonds at Si and SiC under SiO₂, HSE06 was 0.58 eV off on average (28% of the gap). That failed our check, as it did no better between like cases than predicting no change. On Si its +1/0 levels were on average 0.31 eV too low (28%), and its 0/−1 levels 0.13 eV too high (12%). On SiC those of a C adatom over a second-layer C, which may not be the measured centre, were 2.01 eV too high (62%). Against 46 measured levels of main-group defects in bulk crystals, placed in the middle of such stacks' channels, HSE06 gave a value for 43, and was 0.13 eV off on average (7% of the gap). That missed our marks, but beat predicting no change between like cases. Against 24 measured levels of transition metals placed likewise, HSE06 was 0.18 eV off on average (13% of the gap). That passed our check. Against 7 measured valence offsets of heterojunctions, HSE06 was 0.12 eV off on average (23% of their size). That missed our marks, but beat predicting no change between like cases. HSE06's isotropic hyperfine couplings were a median of 22% from 9 measured ones. That missed our marks, but beat predicting no change between like cases."], "members": [{"member": "7.6 Å into the Si₀.₇₅Ge₀.₂₅ from interface 1, the (001) interface of Si₀.₇₅Ge₀.₂₅ under Si (at Ge70, which was bonded to two Ge and two Si)", "note": "In r²SCAN charge −2 lies 0.12 eV lower, by its relaxation alone, once the defect has moved to a site nearby, which isn't counted here.", "HSE06": 0.47, "HISS": 0.61, "TASK": 0.34, "r²SCAN": 0.26}, {"member": "4.9 Å into the Si₀.₇₅Ge₀.₂₅ from interface 1, the (001) interface of Si₀.₇₅Ge₀.₂₅ under Si (at Ge89, which was bonded to three Si and one Ge)", "HSE06": 0.51, "HISS": 0.67, "TASK": 0.38, "r²SCAN": 0.29}, {"member": "3.4 Å into the Si₀.₇₅Ge₀.₂₅ from interface 1, the (001) interface of Si₀.₇₅Ge₀.₂₅ under Si (at Ge99, which was bonded to two Ge and two Si)", "HSE06": 0.5, "HISS": 0.65, "TASK": 0.31, "r²SCAN": 0.28}, {"member": "2.1 Å into the Si₀.₇₅Ge₀.₂₅ from interface 1, the (001) interface of Si₀.₇₅Ge₀.₂₅ under Si (at Ge106, which was bonded to four Si)", "note": "In r²SCAN charge +2 lies 0.39 eV lower, by its relaxation alone, once the defect has moved to a site nearby, which isn't counted here. In r²SCAN charge +1 lies 0.35 eV lower, by its relaxation alone, once the defect has moved to a site nearby, which isn't counted here. In r²SCAN charge 0 lies 0.30 eV lower, by its relaxation alone, once the defect has moved to a site nearby, which isn't counted here. In r²SCAN charge −1 lies 0.27 eV lower, by its relaxation alone, once the defect has moved to a site nearby, which isn't counted here.", "HSE06": 0.5, "HISS": 0.65, "TASK": 0.33, "r²SCAN": 0.26}, {"member": "0.7 Å into the Si₀.₇₅Ge₀.₂₅ from interface 1, the (001) interface of Si₀.₇₅Ge₀.₂₅ under Si (at Ge111, which was bonded to four Si)", "note": "In HSE06's charge −1 every held start rebonded, so that the defect left the site at which it was made, or spread into the glass. A level to a charge that stayed includes that rearrangement, which needn't be undone when the carrier returns. In r²SCAN charge +2 lies 0.46 eV lower, by its relaxation alone, once the defect has moved to a site nearby, which isn't counted here. In r²SCAN charge +1 lies 0.41 eV lower, by its relaxation alone, once the defect has moved to a site nearby, which isn't counted here. In r²SCAN charge 0 lies 0.37 eV lower, by its relaxation alone, once the defect has moved to a site nearby, which isn't counted here.", "HSE06": 0.16, "HISS": 0.31, "TASK": 0.05, "r²SCAN": -0.05}], "agreement": {"margin": 0.05, "HISS against HSE06": {"on_each_member's_sign": {"agree": 5, "disagree": 0}, "on_each_pair's_order": {"agree": 4, "disagree": 0, "too_close_to_tell": 6}, "mean_difference": 0.15, "mean_absolute_difference_as_percent_of_the_mean_size": 35.0, "mean_absolute_difference_in_changes_between_members_as_percent_of_their_mean_size": 5.5}, "TASK against HSE06": {"on_each_member's_sign": {"agree": 4, "disagree": 0, "too_close_to_tell": 1}, "on_each_pair's_order": {"agree": 4, "disagree": 0, "too_close_to_tell": 6}, "mean_difference": -0.146, "mean_absolute_difference_as_percent_of_the_mean_size": 34.1, "mean_absolute_difference_in_changes_between_members_as_percent_of_their_mean_size": 27.4}, "r²SCAN against HSE06": {"on_each_member's_sign": {"agree": 4, "disagree": 0, "too_close_to_tell": 1}, "on_each_pair's_order": {"agree": 4, "disagree": 0, "too_close_to_tell": 6}, "mean_difference": -0.22, "mean_absolute_difference_as_percent_of_the_mean_size": 51.4, "mean_absolute_difference_in_changes_between_members_as_percent_of_their_mean_size": 9.6}}}, {"quantity": "the level −1/−2, in eV over the valence edge of Si₀.₇₅Ge₀.₂₅", "methods_and_checks": ["Plane-wave PAW DFT, with waves that fade out about a cutoff of 510 eV and end at 561, the one k-point (¼, ¼, ¼) and 0.01 eV of Gaussian smearing. The meta-GGA r²SCAN and the screened hybrid HSE06 each relaxed all the atoms, at a fixed lattice. Each cell is a periodic stack of 200 to 350 atoms or so, and a charge's images are corrected for in a model of layered dielectrics. Each charge has the lowest form that a search found near that site with the charge kept at the defect. Where a level lies outside the stack's gap, one of its charges is only metastable, and may lie several eV over a form that gives its carrier to the bands. A layer's band edges are calculated apart, in the same functional on a k-mesh, and lined up by the potential at its inner atoms. They are the bulk material's, and lack a thin layer's confinement, though a monolayer's are those of the lone sheet. A crystal's have r²SCAN's shift from spin–orbit coupling, which nothing else has, and a glass's lie in the tails of its bands. Against 10 measured levels of dangling bonds at Si and SiC under SiO₂, HSE06 was 0.58 eV off on average (28% of the gap). That failed our check, as it did no better between like cases than predicting no change. On Si its +1/0 levels were on average 0.31 eV too low (28%), and its 0/−1 levels 0.13 eV too high (12%). On SiC those of a C adatom over a second-layer C, which may not be the measured centre, were 2.01 eV too high (62%). Against 46 measured levels of main-group defects in bulk crystals, placed in the middle of such stacks' channels, HSE06 gave a value for 43, and was 0.13 eV off on average (7% of the gap). That missed our marks, but beat predicting no change between like cases. Against 24 measured levels of transition metals placed likewise, HSE06 was 0.18 eV off on average (13% of the gap). That passed our check. Against 7 measured valence offsets of heterojunctions, HSE06 was 0.12 eV off on average (23% of their size). That missed our marks, but beat predicting no change between like cases. HSE06's isotropic hyperfine couplings were a median of 22% from 9 measured ones. That missed our marks, but beat predicting no change between like cases."], "members": [{"member": "7.6 Å into the Si₀.₇₅Ge₀.₂₅ from interface 1, the (001) interface of Si₀.₇₅Ge₀.₂₅ under Si (at Ge70, which was bonded to two Ge and two Si)", "note": "In r²SCAN charge −2 lies 0.12 eV lower, by its relaxation alone, once the defect has moved to a site nearby, which isn't counted here.", "HSE06": 0.58, "HISS": 0.88, "TASK": 0.34, "r²SCAN": 0.34}, {"member": "4.9 Å into the Si₀.₇₅Ge₀.₂₅ from interface 1, the (001) interface of Si₀.₇₅Ge₀.₂₅ under Si (at Ge89, which was bonded to three Si and one Ge)", "HSE06": 0.72, "HISS": 1.03, "TASK": 0.55, "r²SCAN": 0.51}, {"member": "3.4 Å into the Si₀.₇₅Ge₀.₂₅ from interface 1, the (001) interface of Si₀.₇₅Ge₀.₂₅ under Si (at Ge99, which was bonded to two Ge and two Si)", "HSE06": 0.58, "HISS": 0.87, "TASK": 0.38, "r²SCAN": 0.35}, {"member": "2.1 Å into the Si₀.₇₅Ge₀.₂₅ from interface 1, the (001) interface of Si₀.₇₅Ge₀.₂₅ under Si (at Ge106, which was bonded to four Si)", "note": "In r²SCAN charge +2 lies 0.39 eV lower, by its relaxation alone, once the defect has moved to a site nearby, which isn't counted here. In r²SCAN charge +1 lies 0.35 eV lower, by its relaxation alone, once the defect has moved to a site nearby, which isn't counted here. In r²SCAN charge 0 lies 0.30 eV lower, by its relaxation alone, once the defect has moved to a site nearby, which isn't counted here. In r²SCAN charge −1 lies 0.27 eV lower, by its relaxation alone, once the defect has moved to a site nearby, which isn't counted here.", "HSE06": 0.52, "HISS": 0.84, "TASK": 0.38, "r²SCAN": 0.33}, {"member": "0.7 Å into the Si₀.₇₅Ge₀.₂₅ from interface 1, the (001) interface of Si₀.₇₅Ge₀.₂₅ under Si (at Ge111, which was bonded to four Si)", "note": "In HSE06's charge −1 every held start rebonded, so that the defect left the site at which it was made, or spread into the glass. A level to a charge that stayed includes that rearrangement, which needn't be undone when the carrier returns. In r²SCAN charge +2 lies 0.46 eV lower, by its relaxation alone, once the defect has moved to a site nearby, which isn't counted here. In r²SCAN charge +1 lies 0.41 eV lower, by its relaxation alone, once the defect has moved to a site nearby, which isn't counted here. In r²SCAN charge 0 lies 0.37 eV lower, by its relaxation alone, once the defect has moved to a site nearby, which isn't counted here.", "HSE06": 0.75, "HISS": 1.06, "TASK": 0.54, "r²SCAN": 0.53}], "agreement": {"margin": 0.05, "HISS against HSE06": {"on_each_member's_sign": {"agree": 5, "disagree": 0}, "on_each_pair's_order": {"agree": 6, "disagree": 0, "too_close_to_tell": 4}, "mean_difference": 0.306, "mean_absolute_difference_as_percent_of_the_mean_size": 48.6, "mean_absolute_difference_in_changes_between_members_as_percent_of_their_mean_size": 11.7}, "TASK against HSE06": {"on_each_member's_sign": {"agree": 5, "disagree": 0}, "on_each_pair's_order": {"agree": 6, "disagree": 0, "too_close_to_tell": 4}, "mean_difference": -0.192, "mean_absolute_difference_as_percent_of_the_mean_size": 30.5, "mean_absolute_difference_in_changes_between_members_as_percent_of_their_mean_size": 40.0}, "r²SCAN against HSE06": {"on_each_member's_sign": {"agree": 5, "disagree": 0}, "on_each_pair's_order": {"agree": 6, "disagree": 0, "too_close_to_tell": 4}, "mean_difference": -0.218, "mean_absolute_difference_as_percent_of_the_mean_size": 34.6, "mean_absolute_difference_in_changes_between_members_as_percent_of_their_mean_size": 20.0}}}, {"quantity": "the formation energy of charge +2, in eV, with atoms exchanged with their elements and the Fermi level at the valence edge of Si₀.₇₅Ge₀.₂₅", "methods_and_checks": ["Plane-wave PAW DFT, with waves that fade out about a cutoff of 510 eV and end at 561, the one k-point (¼, ¼, ¼) and 0.01 eV of Gaussian smearing. The meta-GGA r²SCAN and the screened hybrid HSE06 each relaxed all the atoms, at a fixed lattice. Each cell is a periodic stack of 200 to 350 atoms or so, and a charge's images are corrected for in a model of layered dielectrics. Each charge has the lowest form that a search found near that site with the charge kept at the defect. Where a level lies outside the stack's gap, one of its charges is only metastable, and may lie several eV over a form that gives its carrier to the bands. A layer's band edges are calculated apart, in the same functional on a k-mesh, and lined up by the potential at its inner atoms. They are the bulk material's, and lack a thin layer's confinement, though a monolayer's are those of the lone sheet. A crystal's have r²SCAN's shift from spin–orbit coupling, which nothing else has, and a glass's lie in the tails of its bands. Against 10 measured levels of dangling bonds at Si and SiC under SiO₂, HSE06 was 0.58 eV off on average (28% of the gap). That failed our check, as it did no better between like cases than predicting no change. On Si its +1/0 levels were on average 0.31 eV too low (28%), and its 0/−1 levels 0.13 eV too high (12%). On SiC those of a C adatom over a second-layer C, which may not be the measured centre, were 2.01 eV too high (62%). Against 46 measured levels of main-group defects in bulk crystals, placed in the middle of such stacks' channels, HSE06 gave a value for 43, and was 0.13 eV off on average (7% of the gap). That missed our marks, but beat predicting no change between like cases. Against 24 measured levels of transition metals placed likewise, HSE06 was 0.18 eV off on average (13% of the gap). That passed our check. Against 7 measured valence offsets of heterojunctions, HSE06 was 0.12 eV off on average (23% of their size). That missed our marks, but beat predicting no change between like cases. HSE06's isotropic hyperfine couplings were a median of 22% from 9 measured ones. That missed our marks, but beat predicting no change between like cases."], "members": [{"member": "7.6 Å into the Si₀.₇₅Ge₀.₂₅ from interface 1, the (001) interface of Si₀.₇₅Ge₀.₂₅ under Si (at Ge70, which was bonded to two Ge and two Si)", "note": "In r²SCAN charge −2 lies 0.12 eV lower, by its relaxation alone, once the defect has moved to a site nearby, which isn't counted here.", "HSE06": 3.82, "HISS": 4.16, "r²SCAN": 3.8}, {"member": "4.9 Å into the Si₀.₇₅Ge₀.₂₅ from interface 1, the (001) interface of Si₀.₇₅Ge₀.₂₅ under Si (at Ge89, which was bonded to three Si and one Ge)", "HSE06": 4.1, "HISS": 4.41, "r²SCAN": 4.06}, {"member": "3.4 Å into the Si₀.₇₅Ge₀.₂₅ from interface 1, the (001) interface of Si₀.₇₅Ge₀.₂₅ under Si (at Ge99, which was bonded to two Ge and two Si)", "HSE06": 3.84, "HISS": 4.16, "r²SCAN": 3.84}, {"member": "2.1 Å into the Si₀.₇₅Ge₀.₂₅ from interface 1, the (001) interface of Si₀.₇₅Ge₀.₂₅ under Si (at Ge106, which was bonded to four Si)", "note": "In r²SCAN charge +2 lies 0.39 eV lower, by its relaxation alone, once the defect has moved to a site nearby, which isn't counted here. In r²SCAN charge +1 lies 0.35 eV lower, by its relaxation alone, once the defect has moved to a site nearby, which isn't counted here. In r²SCAN charge 0 lies 0.30 eV lower, by its relaxation alone, once the defect has moved to a site nearby, which isn't counted here. In r²SCAN charge −1 lies 0.27 eV lower, by its relaxation alone, once the defect has moved to a site nearby, which isn't counted here.", "HSE06": 4.42, "HISS": 4.71, "r²SCAN": 4.36}, {"member": "0.7 Å into the Si₀.₇₅Ge₀.₂₅ from interface 1, the (001) interface of Si₀.₇₅Ge₀.₂₅ under Si (at Ge111, which was bonded to four Si)", "note": "In HSE06's charge −1 every held start rebonded, so that the defect left the site at which it was made, or spread into the glass. A level to a charge that stayed includes that rearrangement, which needn't be undone when the carrier returns. In r²SCAN charge +2 lies 0.46 eV lower, by its relaxation alone, once the defect has moved to a site nearby, which isn't counted here. In r²SCAN charge +1 lies 0.41 eV lower, by its relaxation alone, once the defect has moved to a site nearby, which isn't counted here. In r²SCAN charge 0 lies 0.37 eV lower, by its relaxation alone, once the defect has moved to a site nearby, which isn't counted here.", "HSE06": 4.26, "HISS": 4.59, "r²SCAN": 4.21}], "agreement": {"margin": 0.05, "all methods": {"on_each_member's_sign": {"agree": 5, "disagree": 0}, "on_each_pair's_order": {"agree": 9, "disagree": 0, "too_close_to_tell": 1}}, "HISS against HSE06": {"on_each_member's_sign": {"agree": 5, "disagree": 0}, "on_each_pair's_order": {"agree": 9, "disagree": 0, "too_close_to_tell": 1}, "mean_difference": 0.318, "mean_absolute_difference_as_percent_of_the_mean_size": 7.8, "mean_absolute_difference_in_changes_between_members_as_percent_of_their_mean_size": 7.4}, "r²SCAN against HSE06": {"on_each_member's_sign": {"agree": 5, "disagree": 0}, "on_each_pair's_order": {"agree": 9, "disagree": 0, "too_close_to_tell": 1}, "mean_difference": -0.034, "mean_absolute_difference_as_percent_of_the_mean_size": 0.8, "mean_absolute_difference_in_changes_between_members_as_percent_of_their_mean_size": 9.3}}}, {"quantity": "the formation energy of charge +1, in eV, with atoms exchanged with their elements and the Fermi level at the valence edge of Si₀.₇₅Ge₀.₂₅", "methods_and_checks": ["Plane-wave PAW DFT, with waves that fade out about a cutoff of 510 eV and end at 561, the one k-point (¼, ¼, ¼) and 0.01 eV of Gaussian smearing. The meta-GGA r²SCAN and the screened hybrid HSE06 each relaxed all the atoms, at a fixed lattice. Each cell is a periodic stack of 200 to 350 atoms or so, and a charge's images are corrected for in a model of layered dielectrics. Each charge has the lowest form that a search found near that site with the charge kept at the defect. Where a level lies outside the stack's gap, one of its charges is only metastable, and may lie several eV over a form that gives its carrier to the bands. A layer's band edges are calculated apart, in the same functional on a k-mesh, and lined up by the potential at its inner atoms. They are the bulk material's, and lack a thin layer's confinement, though a monolayer's are those of the lone sheet. A crystal's have r²SCAN's shift from spin–orbit coupling, which nothing else has, and a glass's lie in the tails of its bands. Against 10 measured levels of dangling bonds at Si and SiC under SiO₂, HSE06 was 0.58 eV off on average (28% of the gap). That failed our check, as it did no better between like cases than predicting no change. On Si its +1/0 levels were on average 0.31 eV too low (28%), and its 0/−1 levels 0.13 eV too high (12%). On SiC those of a C adatom over a second-layer C, which may not be the measured centre, were 2.01 eV too high (62%). Against 46 measured levels of main-group defects in bulk crystals, placed in the middle of such stacks' channels, HSE06 gave a value for 43, and was 0.13 eV off on average (7% of the gap). That missed our marks, but beat predicting no change between like cases. Against 24 measured levels of transition metals placed likewise, HSE06 was 0.18 eV off on average (13% of the gap). That passed our check. Against 7 measured valence offsets of heterojunctions, HSE06 was 0.12 eV off on average (23% of their size). That missed our marks, but beat predicting no change between like cases. HSE06's isotropic hyperfine couplings were a median of 22% from 9 measured ones. That missed our marks, but beat predicting no change between like cases."], "members": [{"member": "7.6 Å into the Si₀.₇₅Ge₀.₂₅ from interface 1, the (001) interface of Si₀.₇₅Ge₀.₂₅ under Si (at Ge70, which was bonded to two Ge and two Si)", "note": "In r²SCAN charge −2 lies 0.12 eV lower, by its relaxation alone, once the defect has moved to a site nearby, which isn't counted here.", "HSE06": 3.64, "HISS": 4.08, "r²SCAN": 3.53}, {"member": "4.9 Å into the Si₀.₇₅Ge₀.₂₅ from interface 1, the (001) interface of Si₀.₇₅Ge₀.₂₅ under Si (at Ge89, which was bonded to three Si and one Ge)", "HSE06": 3.88, "HISS": 4.27, "r²SCAN": 3.78}, {"member": "3.4 Å into the Si₀.₇₅Ge₀.₂₅ from interface 1, the (001) interface of Si₀.₇₅Ge₀.₂₅ under Si (at Ge99, which was bonded to two Ge and two Si)", "HSE06": 3.7, "HISS": 4.13, "r²SCAN": 3.6}, {"member": "2.1 Å into the Si₀.₇₅Ge₀.₂₅ from interface 1, the (001) interface of Si₀.₇₅Ge₀.₂₅ under Si (at Ge106, which was bonded to four Si)", "note": "In r²SCAN charge +2 lies 0.39 eV lower, by its relaxation alone, once the defect has moved to a site nearby, which isn't counted here. In r²SCAN charge +1 lies 0.35 eV lower, by its relaxation alone, once the defect has moved to a site nearby, which isn't counted here. In r²SCAN charge 0 lies 0.30 eV lower, by its relaxation alone, once the defect has moved to a site nearby, which isn't counted here. In r²SCAN charge −1 lies 0.27 eV lower, by its relaxation alone, once the defect has moved to a site nearby, which isn't counted here.", "HSE06": 4.23, "HISS": 4.6, "r²SCAN": 4.09}, {"member": "0.7 Å into the Si₀.₇₅Ge₀.₂₅ from interface 1, the (001) interface of Si₀.₇₅Ge₀.₂₅ under Si (at Ge111, which was bonded to four Si)", "note": "In HSE06's charge −1 every held start rebonded, so that the defect left the site at which it was made, or spread into the glass. A level to a charge that stayed includes that rearrangement, which needn't be undone when the carrier returns. In r²SCAN charge +2 lies 0.46 eV lower, by its relaxation alone, once the defect has moved to a site nearby, which isn't counted here. In r²SCAN charge +1 lies 0.41 eV lower, by its relaxation alone, once the defect has moved to a site nearby, which isn't counted here. In r²SCAN charge 0 lies 0.37 eV lower, by its relaxation alone, once the defect has moved to a site nearby, which isn't counted here.", "HSE06": 4.08, "HISS": 4.51, "r²SCAN": 3.96}], "agreement": {"margin": 0.05, "all methods": {"on_each_member's_sign": {"agree": 5, "disagree": 0}, "on_each_pair's_order": {"agree": 9, "disagree": 0, "too_close_to_tell": 1}}, "HISS against HSE06": {"on_each_member's_sign": {"agree": 5, "disagree": 0}, "on_each_pair's_order": {"agree": 9, "disagree": 0, "too_close_to_tell": 1}, "mean_difference": 0.412, "mean_absolute_difference_as_percent_of_the_mean_size": 10.5, "mean_absolute_difference_in_changes_between_members_as_percent_of_their_mean_size": 11.5}, "r²SCAN against HSE06": {"on_each_member's_sign": {"agree": 5, "disagree": 0}, "on_each_pair's_order": {"agree": 10, "disagree": 0}, "mean_difference": -0.114, "mean_absolute_difference_as_percent_of_the_mean_size": 2.9, "mean_absolute_difference_in_changes_between_members_as_percent_of_their_mean_size": 6.4}}}, {"quantity": "the formation energy of charge 0, in eV, with atoms exchanged with their elements", "methods_and_checks": ["Plane-wave PAW DFT, with waves that fade out about a cutoff of 510 eV and end at 561, the one k-point (¼, ¼, ¼) and 0.01 eV of Gaussian smearing. The meta-GGA r²SCAN and the screened hybrid HSE06 each relaxed all the atoms, at a fixed lattice. Each cell is a periodic stack of 200 to 350 atoms or so, and a charge's images are corrected for in a model of layered dielectrics. Each charge has the lowest form that a search found near that site with the charge kept at the defect. Where a level lies outside the stack's gap, one of its charges is only metastable, and may lie several eV over a form that gives its carrier to the bands. A layer's band edges are calculated apart, in the same functional on a k-mesh, and lined up by the potential at its inner atoms. They are the bulk material's, and lack a thin layer's confinement, though a monolayer's are those of the lone sheet. A crystal's have r²SCAN's shift from spin–orbit coupling, which nothing else has, and a glass's lie in the tails of its bands. Against 10 measured levels of dangling bonds at Si and SiC under SiO₂, HSE06 was 0.58 eV off on average (28% of the gap). That failed our check, as it did no better between like cases than predicting no change. On Si its +1/0 levels were on average 0.31 eV too low (28%), and its 0/−1 levels 0.13 eV too high (12%). On SiC those of a C adatom over a second-layer C, which may not be the measured centre, were 2.01 eV too high (62%). Against 46 measured levels of main-group defects in bulk crystals, placed in the middle of such stacks' channels, HSE06 gave a value for 43, and was 0.13 eV off on average (7% of the gap). That missed our marks, but beat predicting no change between like cases. Against 24 measured levels of transition metals placed likewise, HSE06 was 0.18 eV off on average (13% of the gap). That passed our check. Against 7 measured valence offsets of heterojunctions, HSE06 was 0.12 eV off on average (23% of their size). That missed our marks, but beat predicting no change between like cases. HSE06's isotropic hyperfine couplings were a median of 22% from 9 measured ones. That missed our marks, but beat predicting no change between like cases."], "members": [{"member": "7.6 Å into the Si₀.₇₅Ge₀.₂₅ from interface 1, the (001) interface of Si₀.₇₅Ge₀.₂₅ under Si (at Ge70, which was bonded to two Ge and two Si)", "note": "In r²SCAN charge −2 lies 0.12 eV lower, by its relaxation alone, once the defect has moved to a site nearby, which isn't counted here.", "HSE06": 3.53, "HISS": 4.19, "r²SCAN": 3.35}, {"member": "4.9 Å into the Si₀.₇₅Ge₀.₂₅ from interface 1, the (001) interface of Si₀.₇₅Ge₀.₂₅ under Si (at Ge89, which was bonded to three Si and one Ge)", "HSE06": 3.72, "HISS": 4.37, "r²SCAN": 3.55}, {"member": "3.4 Å into the Si₀.₇₅Ge₀.₂₅ from interface 1, the (001) interface of Si₀.₇₅Ge₀.₂₅ under Si (at Ge99, which was bonded to two Ge and two Si)", "HSE06": 3.57, "HISS": 4.24, "r²SCAN": 3.4}, {"member": "2.1 Å into the Si₀.₇₅Ge₀.₂₅ from interface 1, the (001) interface of Si₀.₇₅Ge₀.₂₅ under Si (at Ge106, which was bonded to four Si)", "note": "In r²SCAN charge +2 lies 0.39 eV lower, by its relaxation alone, once the defect has moved to a site nearby, which isn't counted here. In r²SCAN charge +1 lies 0.35 eV lower, by its relaxation alone, once the defect has moved to a site nearby, which isn't counted here. In r²SCAN charge 0 lies 0.30 eV lower, by its relaxation alone, once the defect has moved to a site nearby, which isn't counted here. In r²SCAN charge −1 lies 0.27 eV lower, by its relaxation alone, once the defect has moved to a site nearby, which isn't counted here.", "HSE06": 4.08, "HISS": 4.72, "r²SCAN": 3.88}, {"member": "0.7 Å into the Si₀.₇₅Ge₀.₂₅ from interface 1, the (001) interface of Si₀.₇₅Ge₀.₂₅ under Si (at Ge111, which was bonded to four Si)", "note": "In HSE06's charge −1 every held start rebonded, so that the defect left the site at which it was made, or spread into the glass. A level to a charge that stayed includes that rearrangement, which needn't be undone when the carrier returns. In r²SCAN charge +2 lies 0.46 eV lower, by its relaxation alone, once the defect has moved to a site nearby, which isn't counted here. In r²SCAN charge +1 lies 0.41 eV lower, by its relaxation alone, once the defect has moved to a site nearby, which isn't counted here. In r²SCAN charge 0 lies 0.37 eV lower, by its relaxation alone, once the defect has moved to a site nearby, which isn't counted here.", "HSE06": 3.91, "HISS": 4.56, "r²SCAN": 3.74}], "agreement": {"margin": 0.05, "all methods": {"on_each_member's_sign": {"agree": 5, "disagree": 0}, "on_each_pair's_order": {"agree": 9, "disagree": 0, "too_close_to_tell": 1}}, "HISS against HSE06": {"on_each_member's_sign": {"agree": 5, "disagree": 0}, "on_each_pair's_order": {"agree": 9, "disagree": 0, "too_close_to_tell": 1}, "mean_difference": 0.654, "mean_absolute_difference_as_percent_of_the_mean_size": 17.4, "mean_absolute_difference_in_changes_between_members_as_percent_of_their_mean_size": 4.9}, "r²SCAN against HSE06": {"on_each_member's_sign": {"agree": 5, "disagree": 0}, "on_each_pair's_order": {"agree": 9, "disagree": 0, "too_close_to_tell": 1}, "mean_difference": -0.178, "mean_absolute_difference_as_percent_of_the_mean_size": 4.7, "mean_absolute_difference_in_changes_between_members_as_percent_of_their_mean_size": 4.9}}}, {"quantity": "the formation energy of charge −1, in eV, with atoms exchanged with their elements and the Fermi level at the valence edge of Si₀.₇₅Ge₀.₂₅", "methods_and_checks": ["Plane-wave PAW DFT, with waves that fade out about a cutoff of 510 eV and end at 561, the one k-point (¼, ¼, ¼) and 0.01 eV of Gaussian smearing. The meta-GGA r²SCAN and the screened hybrid HSE06 each relaxed all the atoms, at a fixed lattice. Each cell is a periodic stack of 200 to 350 atoms or so, and a charge's images are corrected for in a model of layered dielectrics. Each charge has the lowest form that a search found near that site with the charge kept at the defect. Where a level lies outside the stack's gap, one of its charges is only metastable, and may lie several eV over a form that gives its carrier to the bands. A layer's band edges are calculated apart, in the same functional on a k-mesh, and lined up by the potential at its inner atoms. They are the bulk material's, and lack a thin layer's confinement, though a monolayer's are those of the lone sheet. A crystal's have r²SCAN's shift from spin–orbit coupling, which nothing else has, and a glass's lie in the tails of its bands. Against 10 measured levels of dangling bonds at Si and SiC under SiO₂, HSE06 was 0.58 eV off on average (28% of the gap). That failed our check, as it did no better between like cases than predicting no change. On Si its +1/0 levels were on average 0.31 eV too low (28%), and its 0/−1 levels 0.13 eV too high (12%). On SiC those of a C adatom over a second-layer C, which may not be the measured centre, were 2.01 eV too high (62%). Against 46 measured levels of main-group defects in bulk crystals, placed in the middle of such stacks' channels, HSE06 gave a value for 43, and was 0.13 eV off on average (7% of the gap). That missed our marks, but beat predicting no change between like cases. Against 24 measured levels of transition metals placed likewise, HSE06 was 0.18 eV off on average (13% of the gap). That passed our check. Against 7 measured valence offsets of heterojunctions, HSE06 was 0.12 eV off on average (23% of their size). That missed our marks, but beat predicting no change between like cases. HSE06's isotropic hyperfine couplings were a median of 22% from 9 measured ones. That missed our marks, but beat predicting no change between like cases."], "members": [{"member": "7.6 Å into the Si₀.₇₅Ge₀.₂₅ from interface 1, the (001) interface of Si₀.₇₅Ge₀.₂₅ under Si (at Ge70, which was bonded to two Ge and two Si)", "note": "In r²SCAN charge −2 lies 0.12 eV lower, by its relaxation alone, once the defect has moved to a site nearby, which isn't counted here.", "HSE06": 4.0, "HISS": 4.8, "r²SCAN": 3.62}, {"member": "4.9 Å into the Si₀.₇₅Ge₀.₂₅ from interface 1, the (001) interface of Si₀.₇₅Ge₀.₂₅ under Si (at Ge89, which was bonded to three Si and one Ge)", "HSE06": 4.23, "HISS": 5.04, "r²SCAN": 3.84}, {"member": "3.4 Å into the Si₀.₇₅Ge₀.₂₅ from interface 1, the (001) interface of Si₀.₇₅Ge₀.₂₅ under Si (at Ge99, which was bonded to two Ge and two Si)", "HSE06": 4.07, "HISS": 4.89, "r²SCAN": 3.68}, {"member": "2.1 Å into the Si₀.₇₅Ge₀.₂₅ from interface 1, the (001) interface of Si₀.₇₅Ge₀.₂₅ under Si (at Ge106, which was bonded to four Si)", "note": "In r²SCAN charge +2 lies 0.39 eV lower, by its relaxation alone, once the defect has moved to a site nearby, which isn't counted here. In r²SCAN charge +1 lies 0.35 eV lower, by its relaxation alone, once the defect has moved to a site nearby, which isn't counted here. In r²SCAN charge 0 lies 0.30 eV lower, by its relaxation alone, once the defect has moved to a site nearby, which isn't counted here. In r²SCAN charge −1 lies 0.27 eV lower, by its relaxation alone, once the defect has moved to a site nearby, which isn't counted here.", "HSE06": 4.57, "HISS": 5.37, "r²SCAN": 4.14}, {"member": "0.7 Å into the Si₀.₇₅Ge₀.₂₅ from interface 1, the (001) interface of Si₀.₇₅Ge₀.₂₅ under Si (at Ge111, which was bonded to four Si)", "note": "In HSE06's charge −1 every held start rebonded, so that the defect left the site at which it was made, or spread into the glass. A level to a charge that stayed includes that rearrangement, which needn't be undone when the carrier returns. In r²SCAN charge +2 lies 0.46 eV lower, by its relaxation alone, once the defect has moved to a site nearby, which isn't counted here. In r²SCAN charge +1 lies 0.41 eV lower, by its relaxation alone, once the defect has moved to a site nearby, which isn't counted here. In r²SCAN charge 0 lies 0.37 eV lower, by its relaxation alone, once the defect has moved to a site nearby, which isn't counted here.", "HSE06": 4.06, "HISS": 4.88, "r²SCAN": 3.69}], "agreement": {"margin": 0.05, "all methods": {"on_each_member's_sign": {"agree": 5, "disagree": 0}, "on_each_pair's_order": {"agree": 9, "disagree": 0, "too_close_to_tell": 1}}, "HISS against HSE06": {"on_each_member's_sign": {"agree": 5, "disagree": 0}, "on_each_pair's_order": {"agree": 9, "disagree": 0, "too_close_to_tell": 1}, "mean_difference": 0.81, "mean_absolute_difference_as_percent_of_the_mean_size": 19.4, "mean_absolute_difference_in_changes_between_members_as_percent_of_their_mean_size": 4.6}, "r²SCAN against HSE06": {"on_each_member's_sign": {"agree": 5, "disagree": 0}, "on_each_pair's_order": {"agree": 9, "disagree": 0, "too_close_to_tell": 1}, "mean_difference": -0.392, "mean_absolute_difference_as_percent_of_the_mean_size": 9.4, "mean_absolute_difference_in_changes_between_members_as_percent_of_their_mean_size": 9.9}}}, {"quantity": "the formation energy of charge −2, in eV, with atoms exchanged with their elements and the Fermi level at the valence edge of Si₀.₇₅Ge₀.₂₅", "methods_and_checks": ["Plane-wave PAW DFT, with waves that fade out about a cutoff of 510 eV and end at 561, the one k-point (¼, ¼, ¼) and 0.01 eV of Gaussian smearing. The meta-GGA r²SCAN and the screened hybrid HSE06 each relaxed all the atoms, at a fixed lattice. Each cell is a periodic stack of 200 to 350 atoms or so, and a charge's images are corrected for in a model of layered dielectrics. Each charge has the lowest form that a search found near that site with the charge kept at the defect. Where a level lies outside the stack's gap, one of its charges is only metastable, and may lie several eV over a form that gives its carrier to the bands. A layer's band edges are calculated apart, in the same functional on a k-mesh, and lined up by the potential at its inner atoms. They are the bulk material's, and lack a thin layer's confinement, though a monolayer's are those of the lone sheet. A crystal's have r²SCAN's shift from spin–orbit coupling, which nothing else has, and a glass's lie in the tails of its bands. Against 10 measured levels of dangling bonds at Si and SiC under SiO₂, HSE06 was 0.58 eV off on average (28% of the gap). That failed our check, as it did no better between like cases than predicting no change. On Si its +1/0 levels were on average 0.31 eV too low (28%), and its 0/−1 levels 0.13 eV too high (12%). On SiC those of a C adatom over a second-layer C, which may not be the measured centre, were 2.01 eV too high (62%). Against 46 measured levels of main-group defects in bulk crystals, placed in the middle of such stacks' channels, HSE06 gave a value for 43, and was 0.13 eV off on average (7% of the gap). That missed our marks, but beat predicting no change between like cases. Against 24 measured levels of transition metals placed likewise, HSE06 was 0.18 eV off on average (13% of the gap). That passed our check. Against 7 measured valence offsets of heterojunctions, HSE06 was 0.12 eV off on average (23% of their size). That missed our marks, but beat predicting no change between like cases. HSE06's isotropic hyperfine couplings were a median of 22% from 9 measured ones. That missed our marks, but beat predicting no change between like cases."], "members": [{"member": "7.6 Å into the Si₀.₇₅Ge₀.₂₅ from interface 1, the (001) interface of Si₀.₇₅Ge₀.₂₅ under Si (at Ge70, which was bonded to two Ge and two Si)", "note": "In r²SCAN charge −2 lies 0.12 eV lower, by its relaxation alone, once the defect has moved to a site nearby, which isn't counted here.", "HSE06": 4.58, "HISS": 5.69, "r²SCAN": 3.96}, {"member": "4.9 Å into the Si₀.₇₅Ge₀.₂₅ from interface 1, the (001) interface of Si₀.₇₅Ge₀.₂₅ under Si (at Ge89, which was bonded to three Si and one Ge)", "HSE06": 4.95, "HISS": 6.07, "r²SCAN": 4.35}, {"member": "3.4 Å into the Si₀.₇₅Ge₀.₂₅ from interface 1, the (001) interface of Si₀.₇₅Ge₀.₂₅ under Si (at Ge99, which was bonded to two Ge and two Si)", "HSE06": 4.65, "HISS": 5.76, "r²SCAN": 4.03}, {"member": "2.1 Å into the Si₀.₇₅Ge₀.₂₅ from interface 1, the (001) interface of Si₀.₇₅Ge₀.₂₅ under Si (at Ge106, which was bonded to four Si)", "note": "In r²SCAN charge +2 lies 0.39 eV lower, by its relaxation alone, once the defect has moved to a site nearby, which isn't counted here. In r²SCAN charge +1 lies 0.35 eV lower, by its relaxation alone, once the defect has moved to a site nearby, which isn't counted here. In r²SCAN charge 0 lies 0.30 eV lower, by its relaxation alone, once the defect has moved to a site nearby, which isn't counted here. In r²SCAN charge −1 lies 0.27 eV lower, by its relaxation alone, once the defect has moved to a site nearby, which isn't counted here.", "HSE06": 5.09, "HISS": 6.21, "r²SCAN": 4.47}, {"member": "0.7 Å into the Si₀.₇₅Ge₀.₂₅ from interface 1, the (001) interface of Si₀.₇₅Ge₀.₂₅ under Si (at Ge111, which was bonded to four Si)", "note": "In HSE06's charge −1 every held start rebonded, so that the defect left the site at which it was made, or spread into the glass. A level to a charge that stayed includes that rearrangement, which needn't be undone when the carrier returns. In r²SCAN charge +2 lies 0.46 eV lower, by its relaxation alone, once the defect has moved to a site nearby, which isn't counted here. In r²SCAN charge +1 lies 0.41 eV lower, by its relaxation alone, once the defect has moved to a site nearby, which isn't counted here. In r²SCAN charge 0 lies 0.37 eV lower, by its relaxation alone, once the defect has moved to a site nearby, which isn't counted here.", "HSE06": 4.82, "HISS": 5.93, "r²SCAN": 4.22}], "agreement": {"margin": 0.05, "all methods": {"on_each_member's_sign": {"agree": 5, "disagree": 0}, "on_each_pair's_order": {"agree": 10, "disagree": 0}}, "HISS against HSE06": {"on_each_member's_sign": {"agree": 5, "disagree": 0}, "on_each_pair's_order": {"agree": 10, "disagree": 0}, "mean_difference": 1.11, "mean_absolute_difference_as_percent_of_the_mean_size": 23.1, "mean_absolute_difference_in_changes_between_members_as_percent_of_their_mean_size": 2.3}, "r²SCAN against HSE06": {"on_each_member's_sign": {"agree": 5, "disagree": 0}, "on_each_pair's_order": {"agree": 10, "disagree": 0}, "mean_difference": -0.612, "mean_absolute_difference_as_percent_of_the_mean_size": 12.7, "mean_absolute_difference_in_changes_between_members_as_percent_of_their_mean_size": 4.5}}}]}